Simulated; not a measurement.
{"formula": "CaZnOS", "space_group": "Pnma", "property": "lattice thermal conductivity", "of": {"temperature_K": 600}, "method": {"name": "the phonons' Boltzmann equation with three-phonon, four-phonon and isotope scattering, and wave-like tunnelling between branches, on forces from r²SCAN", "program": "The DFT code, phono3py 4.13 and FourPhonon 1.3, with our own scripts for the force constants", "known_error": "In our tests near 300 K, some in PBEsol, crystals that were too anharmonic for this method or had imaginary modes came out at 0.3 to 4 times the measured value."}, "notes": ["The crystal is taken as perfectly ordered, and any mixing of its elements on one kind of site, as in a solid solution, would usually lower the conductivity, and greatly if their masses differ widely.", "Wavevectors q are in the reciprocal axes of the conventional cell.", "The remaining notes are on the crystal's structure and ground state.", "The gap in r²SCAN is typically 20 to 30% too narrow, by our tests."], "caution": "Some of these results are doubtful; see the notes after them.", "structure": {"cell": {"a": 5.711, "b": 3.749, "c": 13.141}, "sites": [["Ca", "4c", 0.2479, 0.25, 0.0919], ["Zn", "4c", 0.1608, 0.25, 0.8143], ["O", "4c", 0.3143, 0.25, 0.6849], ["S", "4c", 0.2429, 0.25, 0.4171]], "relaxed_in": "r²SCAN", "starting_structure": "a calculated one from the Open Quantum Materials Database"}, "values": {"conductivity_W_per_m_K": null}, "ground_state": {"method": "r²SCAN", "program": "dft", "energy_above_hull_meV_per_atom": 24, "magnetic_order": "none"}, "notes_on_the_results": {"notes": ["The conductivity isn't settled, since in displacements as large as thermal motion's at 600 K the cubic forces are 30.1% of the harmonic ones, and we trust force constants of the lattice at rest only up to 30%. Its phonons' widths are on average 3.6% of their frequencies. The fitted force constants give no imaginary phonon.", "The solution itself came to 3.57 W/(m K), as a mean over directions. That and the figures below may be far off, and count as no values. In our tests, crystals that were too anharmonic mostly came out at 0.4 to 0.9 times their measured conductivities, but CuI at 4 times. The force constants were fitted to the forces in 86 randomly displaced supercells, with Born charges found by perturbation theory with r²SCAN.", "By direction, the solution came to 3.52 W/(m K) along a, 4.23 along b and 2.96 along c.", "The heat capacity is 2.27 MJ/(m³ K). In displacements as large as classical thermal motion's, the cubic forces are 30% of the harmonic ones. The strongest bonds set that figure, which says little of a loosely held atom. Over all the modes, most of which carry little heat, the phonons' widths are on average 3.6% of their frequencies. Four-phonon collisions make 12% of the scattering of those that carry the heat.", "Half of the heat is carried by phonons below 52 cm⁻¹, and nine tenths below 163, in a spectrum that reaches 612 and whose widest gap runs from 464 to 534. Half is carried by free paths of over 25 nm, in modes that hold 0.62% of the heat capacity. Half is carried by phonons that are faster than 2.7 km/s, and half by those that live longer than 8.5 ps. These medians follow whichever modes still carry the heat, so more scattering can raise them.", "By frequency, in steps of 25 cm⁻¹ from zero, the shares of the heat are 16, 30, 22, 12, 5, 3, 3, 3 and 1%, with 5% above 225. By branch, counted from the lowest at each wavevector, the first 6 carry 36, 18, 13, 4, 7 and 1%, and the other 42 together 20%.", "These are the 8 modes with the largest shares of the heat on this mesh of 351 wavevectors, each with its number of equivalent wavevectors, its frequency, speed and lifetime, and their joint share: branch 1 at q = (0, 1/13, 0), ×2, 19 cm⁻¹, 2.8 km/s, 160 ps, 5.5%; branch 1 at q = (0, 0, 1/3), ×2, 26 cm⁻¹, 3.0 km/s, 94 ps, 5.2%; branch 1 at q = (1/9, 0, 0), ×2, 18 cm⁻¹, 2.7 km/s, 180 ps, 5.0%; branch 2 at q = (1/9, 0, 0), ×2, 20 cm⁻¹, 3.0 km/s, 140 ps, 4.8%; branch 1 at q = (0, 1/13, 1/3), ×4, 32 cm⁻¹, 2.8 km/s, 52 ps, 3.5%; branch 2 at q = (0, 1/13, 1/3), ×4, 33 cm⁻¹, 2.9 km/s, 38 ps, 2.9%; branch 3 at q = (1/9, 1/13, 0), ×4, 52 cm⁻¹, 5.2 km/s, 14 ps, 2.9%; branch 1 at q = (1/9, 1/13, 1/3), ×8, 37 cm⁻¹, 2.8 km/s, 23 ps, 2.7%. The modes nearest Γ also stand for the longer waves that the mesh misses, so their shares, and those of the lowest frequencies, depend on the mesh.", "It would be 14% higher without four-phonon scattering, 1% higher with one isotope of each element, and 1% lower by relaxation times, which treat every collision as resisting the flow. Tunnelling between modes gives 8% of it, or 0.30 W/(m K), which is left out of the shares of the heat above. Our own correction for the longest sound waves, which phono3py's mesh samples poorly, gives 16% of the conductivity. In grains of 100 nm, whose walls scatter every phonon, it is 2.43 W/(m K), or 68% as much. That includes 0.30 W/(m K) of tunnelling, which was calculated again with the walls' scattering added to the modes' widths. Of the heat in those grains, tunnelling aside, half is carried below 71 cm⁻¹ and nine tenths below 194, and the lowest three branches carry 53%. With tunnelling, the conductivity within such a grain is 2.28 W/(m K) along a, 3.12 along b and 1.88 along c. Tunnelling isn't calculated again for the mean values without four-phonon scattering and with one isotope of each element, but is held at 0.30 W/(m K).", "By the fitted force constants, the lowest optical mode at Γ is 62 cm⁻¹, moving the atoms mostly along a, with 65% of its kinetic energy on Zn, 13% on Ca and 12% on O; and the lowest mode of the waves that double the cell, at q = (0, 0, 1/2), is 39 cm⁻¹, moving the atoms mostly along a, with 46% of its kinetic energy on Zn, 24% on Ca, 19% on S and 10% on O. Under 40 cm⁻¹ the fit can be off by tens of cm⁻¹, and can hide a weak instability. A mode can be low because its atoms are heavy, so these shares needn't show which atom is held most loosely.", "A separate calculation of its harmonic spectrum, by frozen waves, found no imaginary mode at its own wavevectors.", "The remaining notes are on the crystal's structure and ground state.", "Another structure of this formula, one from the Materials Project in space group P6_3mc, lies 19 meV per atom below the crystal."]}, "run_times": {"this_property": ["Drawing of randomly displaced supercells: 2 s on 4 vCPUs (AMD EPYC).", "r²SCAN single point, 44 runs: from 6 s (64 atoms, 4 k-points) to 23 s (80 atoms, 4 k-points) on 16 vCPUs (Intel Xeon), summing to 9.1 min.", "r²SCAN single point, 46 runs: from 15 s (48 atoms, 4 k-points) to 34 s (80 atoms, 2 k-points) on 4 vCPUs (Intel Xeon), summing to 17 min.", "r²SCAN DFPT permittivity and Born charges with their ground state (16 atoms, 32 k-points, further k-points of its own for the field's response): 33 s on 16 vCPUs (Intel Xeon).", "phono3py and FourPhonon, phonon Boltzmann transport with three-phonon scattering and randomly sampled four-phonon processes, after a fit of force constants to given forces (16 atoms, 351 three-phonon q-points): 5.2 min on 16 vCPUs (Intel Xeon).", "Together these used 5.1 vCPU-hours."]}}